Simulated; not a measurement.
{"formula": "La2RhAl", "space_group": "Amm2", "property": "electric field gradients and quadrupole couplings", "method": {"name": "r²SCAN", "program": "dft", "known_error": "In our tests on 74 crystals, 83 quadrupole couplings of various elements lay typically 10% from the measured ones, and within 25% four times in five, though small ones can be far off."}, "notes": ["The gradients are for atoms at rest. Vzz is the tensor's principal value of largest size. A coupling is the size of eQVzz/h, for the isotope's tabulated quadrupole moment Q (Stone, IAEA, INDC(NDS)-0833, 2021). A site's number counts its element's sites in the structure's order."], "caution": "Some of these results are doubtful; see the notes after them.", "values": {"sites": {"La1": {"Vzz_1e21_V_per_m2": 12.1, "asymmetry": 0.43, "isotope": "139La", "quadrupole_coupling_size_MHz": 60.3, "highest_NQR_line_MHz": 12.7}, "La2": {"Vzz_1e21_V_per_m2": -9.95, "asymmetry": 0.45, "isotope": "139La", "quadrupole_coupling_size_MHz": 49.6, "highest_NQR_line_MHz": 10.4}, "Rh": {"Vzz_1e21_V_per_m2": 7.31, "asymmetry": 0.15}, "Al": {"Vzz_1e21_V_per_m2": -0.98, "asymmetry": 0.61, "Vzz_axis": "along c", "isotope": "27Al", "quadrupole_coupling_size_MHz": 3.49, "highest_NQR_line_MHz": 0.986}}}, "structure": {"cell": {"a": 3.974, "b": 4.861, "c": 10.838}, "sites": [["La", "2a", 0, 0, 0], ["La", "2b", 0.5, 0, 0.2979], ["Rh", "2a", 0, 0, 0.751], ["Al", "2b", 0.5, 0, 0.6035]], "relaxed_in": "r²SCAN", "starting_structure": "a calculated one from the Alexandria database"}, "ground_state": {"method": "r²SCAN", "program": "dft", "energy_above_hull_meV_per_atom": 84, "magnetic_order": "none"}, "notes_on_the_results": {"notes": ["By Löwdin's projections, Al's p orbital along the axis of Vzz holds 0.79 electrons, and the two across it 0.72 each on average. These counts move charge from anions to cations, so they compare only between sites with like neighbours, and to about 0.03 electron. In our tests an imbalance of under 0.2 electron followed the gradient poorly.", "At La1, La2 and Rh, a coarser mesh of k-points may change the gradient by up to a quarter, or by 0.04 × 10²¹ V/m² where it is small."]}, "run_times": {"this_property": ["r²SCAN single point with electric field gradients, 2 runs (4 atoms): 32 s (3,840 k-points) and 82 s (9,792 k-points) on 16 vCPUs (Intel Xeon).", "r²SCAN single point (4 atoms, 1,944 k-points): 85 s on 4 vCPUs (Intel Xeon).", "Together these used 36 vCPU-minutes."]}}